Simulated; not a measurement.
{"material": "amorphous La₀.₈Ta₀.₂O₁.₇ on Si", "family": "amorphous insulators on silicon, germanium and other cubic channels", "design": {"channel": "Si", "host": "La", "guest": "Ta", "share": 0.2, "nitrogen": 0}, "what": "one periodic stack of amorphous La₀.₈Ta₀.₂O₁.₇ and Si(001), with two interfaces", "formula": "La32Ta8O84Si88", "method": "A stack is periodic, with two abrupt interfaces on Si(001), and has no native oxide, interlayer, hydrogen or fixed charge. The insulator has just enough extra anions to take the electrons of the faces' cut bonds. The insulator was melted and quenched between the faces by the learned potential PET-MAD, with every mass set to 25 u, under restraints that keep the channel whole, its back bonds free of anions, the anions apart and the film unpolarised. Then r²SCAN relaxed it for up to about eight steps at one k-point, with the channel's inner planes held, and lined up the two sides by the potentials at their atoms. The insulator's edges are medians over 6 cells of the glass alone, which PET-MAD quenched and r²SCAN relaxed. They are from PBE0 with 1/ε∞ of exact exchange, in one snapshot of PET-MAD's zero-point and 300 K vibrations. The channel's edges are HSE06's at r²SCAN's lattice, with the valence edge raised as spin–orbit coupling raises r²SCAN's. The code is our DFT code, but for the channel's lattice and spin–orbit shift and the glass's ε∞, which are VASP's.", "check_against_measurements": {"summary": "This method failed its check, against internal photoemission from one group on 12 channels and photoemission from seven groups on silicon. Between channels, a change in the insulator's conduction edge over the channel's valence edge was 0.68 eV off (root mean square), where 0.5 was allowed and predicting no change gives 0.70. A change of insulator was 0.69 eV off for electrons, against 0.64, and 0.87 for holes, against 0.92. Without silica, both were about twice as far off as predicting no change. Against internal photoemission, the conduction edges of insulators other than silica lay 0.5 eV too low on silicon, on average, and 0.5 eV too high on germanium. Barriers for holes were 0.7 eV too high on average, and Al₂O₃'s and HfO₂'s on silicon 0.9 to 2.3 eV too high. Nine of the alloy channels weren't compared, SiGe among them. The channel's gap, which the barrier for electrons subtracts, is unchecked, as are the density, the permittivity and the bonds.", "properties": {}}, "caveats": ["The potential feels no long-range field, and it sets where the ions near the interface end up, and so the interface's dipole. Melting eight pairs again in r²SCAN moved their mean barriers by up to 0.7 eV, and the standard errors leave that out.", "A stack has a gap if r²SCAN gives it over 0.3 eV at its one k-point. The others are averaged in, and the mean is unsound if they are the majority.", "By our own rule, a cell is partly crystallised if its cations' strongest Bragg peak is over half a perfect crystal's. Glassy ones have 0.15 to 0.4 of it, and some lie between.", "The hybrid's gaps of these glasses can miss those of real films by about 2 eV either way. Silica's is 9.9 eV against a measured 8.9 (Afanas'ev and Stesmans, 2000)."], "against_photoemission": "This very pair wasn't compared. In the check's AlLaO₃ on Si, the insulator's conduction edge over the channel's valence edge is within 0.1 eV of one group's measured value, and the barrier for holes is 0.36 eV above what follows from that group's gap of the insulator. In the check's LaLuO₃ on Si, the insulator's conduction edge over the channel's valence edge is 0.12 eV below one group's measured value, and the barrier for holes is 0.21 eV above what follows from that group's gap of the insulator. In the check's LaScO₃ on Si, the insulator's conduction edge over the channel's valence edge is 0.18 eV below one group's measured value, and the barrier for holes is within 0.1 eV of what follows from that group's gap of the insulator. This design may miss by another amount.", "this_stack": {"electron_barrier_ev": 2.256, "hole_barrier_ev": 2.115, "r2scan_gap_at_one_k_point_ev": 1.156}, "mean_of_all_stacks": {"electron_barrier_ev": 2.065, "hole_barrier_ev": 2.306, "percent_with_a_gap": 90.0}, "partly_crystallised": false, "strongest_bragg_peak_of_the_cations": 0.246, "mean_atom_of_the_channel_faces": {"bonds_to_insulator_anions": 2.0, "bonds_to_insulator_cations": 0.0, "bonds_along_the_face": 0.0, "share_with_under_four_bonds": 0.0}, "largest_force_left_ev_angstrom": 0.132, "quench_ps": 13.8, "structure_from_learned_potential": {"lattice_angstrom": [[10.88, 0.0, 0.0], [0.0, 10.88, 0.0], [0.0, 0.0, 32.586]], "sites_fractional": [["Si", 0.0311, 0.0172, 0.4175], ["Si", 0.2247, 0.234, 0.4176], ["Si", 0.9857, 0.4795, 0.4137], ["Si", 0.2727, 0.7688, 0.4178], ["Si", 0.4817, 0.9726, 0.4216], ["Si", 0.7672, 0.2723, 0.4136], ["Si", 0.5216, 0.525, 0.4189], ["Si", 0.7324, 0.7293, 0.4191], ["Si", 0.1267, 0.3725, 0.3733], ["Si", 0.3763, 0.1231, 0.3797], ["Si", 0.1342, 0.8775, 0.3753], ["Si", 0.3795, 0.6279, 0.3764], ["Si", 0.6224, 0.3804, 0.3754], ["Si", 0.8776, 0.1206, 0.3768], ["Si", 0.6245, 0.8727, 0.3776], ["Si", 0.876, 0.6281, 0.3763], ["Si", 0.9984, 0.2477, 0.3333], ["Si", 0.2549, 0.0035, 0.3338], ["Si", 0.0026, 0.753, 0.3348], ["Si", 0.2533, 0.5025, 0.3344], ["Si", 0.4984, 0.2491, 0.3355], ["Si", 0.7492, 0.9986, 0.3352], ["Si", 0.5013, 0.7513, 0.3338], ["Si", 0.7514, 0.502, 0.3337], ["Si", 0.125, 0.125, 0.2921], ["Si", 0.375, 0.375, 0.2921], ["Si", 0.125, 0.625, 0.2921], ["Si", 0.375, 0.875, 0.2921], ["Si", 0.625, 0.125, 0.2921], ["Si", 0.875, 0.375, 0.2921], ["Si", 0.625, 0.625, 0.2921], ["Si", 0.875, 0.875, 0.2921], ["Si", 0.0, 0.0, 0.2504], ["Si", 0.25, 0.25, 0.2504], ["Si", 0.0, 0.5, 0.2504], ["Si", 0.25, 0.75, 0.2504], ["Si", 0.5, 0.0, 0.2504], ["Si", 0.75, 0.25, 0.2504], ["Si", 0.5, 0.5, 0.2504], ["Si", 0.75, 0.75, 0.2504], ["Si", 0.125, 0.375, 0.2087], ["Si", 0.375, 0.125, 0.2087], ["Si", 0.125, 0.875, 0.2087], ["Si", 0.375, 0.625, 0.2087], ["Si", 0.625, 0.375, 0.2087], ["Si", 0.875, 0.125, 0.2087], ["Si", 0.625, 0.875, 0.2087], ["Si", 0.875, 0.625, 0.2087], ["Si", 0.0, 0.25, 0.1669], ["Si", 0.25, 0.0, 0.1669], ["Si", 0.0, 0.75, 0.1669], ["Si", 0.25, 0.5, 0.1669], ["Si", 0.5, 0.25, 0.1669], ["Si", 0.75, 0.0, 0.1669], ["Si", 0.5, 0.75, 0.1669], ["Si", 0.75, 0.5, 0.1669], ["Si", 0.125, 0.125, 0.1252], ["Si", 0.375, 0.375, 0.1252], ["Si", 0.125, 0.625, 0.1252], ["Si", 0.375, 0.875, 0.1252], ["Si", 0.625, 0.125, 0.1252], ["Si", 0.875, 0.375, 0.1252], ["Si", 0.625, 0.625, 0.1252], ["Si", 0.875, 0.875, 0.1252], ["Si", 0.9983, 0.0014, 0.0848], ["Si", 0.2502, 0.2503, 0.0842], ["Si", 0.9978, 0.5021, 0.0818], ["Si", 0.2495, 0.752, 0.083], ["Si", 0.5011, 0.9992, 0.0823], ["Si", 0.7485, 0.252, 0.0827], ["Si", 0.4993, 0.5024, 0.0837], ["Si", 0.7538, 0.747, 0.0834], ["Si", 0.1263, 0.3749, 0.0423], ["Si", 0.3749, 0.128, 0.0412], ["Si", 0.1229, 0.8796, 0.0428], ["Si", 0.3789, 0.6313, 0.0415], ["Si", 0.626, 0.3814, 0.0411], ["Si", 0.8747, 0.1247, 0.0427], ["Si", 0.6317, 0.8727, 0.0421], ["Si", 0.8755, 0.6273, 0.0374], ["Si", 0.0163, 0.2319, 0.0022], ["Si", 0.2269, 0.0236, 0.0013], ["Si", 0.9856, 0.7774, 0.9983], ["Si", 0.2672, 0.4888, 0.003], ["Si", 0.4784, 0.2774, 0.0018], ["Si", 0.7701, 0.9824, 0.0006], ["Si", 0.5242, 0.7363, 0.9996], ["Si", 0.7263, 0.5229, 0.9966], ["O", 0.9283, 0.8204, 0.6563], ["O", 0.8834, 0.8881, 0.9844], ["O", 0.9969, 0.5181, 0.6075], ["O", 0.3797, 0.3645, 0.5378], ["Ta", 0.9839, 0.702, 0.8554], ["O", 0.1525, 0.3569, 0.8961], ["La", 0.4345, 0.3282, 0.6917], ["La", 0.0055, 0.733, 0.4862], ["O", 0.8637, 0.6787, 0.5506], ["O", 0.6413, 0.3819, 0.7865], ["O", 0.1851, 0.9067, 0.8773], ["O", 0.5428, 0.0196, 0.4647], ["O", 0.8591, 0.2168, 0.7256], ["O", 0.1285, 0.6988, 0.732], ["La", 0.7831, 0.3914, 0.688], ["O", 0.9292, 0.8548, 0.8736], ["La", 0.8249, 0.4572, 0.8147], ["La", 0.9431, 0.3297, 0.4993], ["O", 0.2722, 0.3003, 0.4587], ["O", 0.9523, 0.2916, 0.9626], ["O", 0.987, 0.9493, 0.4591], ["O", 0.7184, 0.2279, 0.4584], ["O", 0.3728, 0.1201, 0.5258], ["La", 0.4948, 0.02, 0.933], ["Ta", 0.3013, 0.7275, 0.7357], ["O", 0.3241, 0.5599, 0.7596], ["O", 0.9037, 0.0981, 0.8958], ["La", 0.14, 0.4542, 0.7484], ["La", 0.1074, 0.3198, 0.6219], ["Ta", 0.3082, 0.0118, 0.8498], ["O", 0.0344, 0.512, 0.4603], ["O", 0.7111, 0.9589, 0.5421], ["O", 0.2617, 0.1811, 0.5984], ["La", 0.3079, 0.9843, 0.6473], ["O", 0.4293, 0.3558, 0.6215], ["O", 0.5728, 0.3782, 0.8816], ["La", 0.4855, 0.9499, 0.5425], ["O", 0.2193, 0.5357, 0.9586], ["O", 0.8785, 0.3732, 0.4251], ["La", 0.2629, 0.4962, 0.4978], ["Ta", 0.2225, 0.7727, 0.5632], ["O", 0.2699, 0.9666, 0.9576], ["O", 0.7366, 0.5595, 0.6255], ["O", 0.88, 0.1226, 0.8103], ["O", 0.4759, 0.8027, 0.9585], ["O", 0.5812, 0.2276, 0.549], ["O", 0.9508, 0.6653, 0.8011], ["O", 0.0757, 0.8622, 0.5398], ["La", 0.0369, 0.2313, 0.8505], ["O", 0.1463, 0.6306, 0.5369], ["O", 0.6207, 0.6274, 0.9831], ["O", 0.0988, 0.3141, 0.5421], ["O", 0.3747, 0.8719, 0.434], ["Ta", 0.6038, 0.0616, 0.6601], ["O", 0.3989, 0.0397, 0.8002], ["La", 0.0383, 0.9694, 0.9249], ["O", 0.0168, 0.3732, 0.7987], ["Ta", 0.8156, 0.0801, 0.7588], ["Ta", 0.847, 0.54, 0.583], ["O", 0.1673, 0.0805, 0.82], ["O", 0.6302, 0.6241, 0.4309], ["O", 0.7084, 0.0211, 0.7074], ["La", 0.7756, 0.0106, 0.4788], ["O", 0.6272, 0.1145, 0.8786], ["O", 0.2861, 0.2865, 0.7449], ["O", 0.3715, 0.382, 0.989], ["La", 0.0689, 0.6452, 0.6634], ["O", 0.6677, 0.6137, 0.8288], ["O", 0.8965, 0.1397, 0.5207], ["O", 0.3557, 0.1486, 0.8807], ["O", 0.2806, 0.9423, 0.5742], ["O", 0.4548, 0.1036, 0.6955], ["O", 0.8766, 0.5996, 0.8816], ["O", 0.5269, 0.8941, 0.6603], ["O", 0.2079, 0.7515, 0.6194], ["O", 0.5181, 0.233, 0.9562], ["O", 0.87, 0.3556, 0.8756], ["O", 0.9973, 0.0554, 0.597], ["O", 0.7049, 0.0382, 0.9603], ["La", 0.2133, 0.0923, 0.7486], ["O", 0.1158, 0.123, 0.9861], ["La", 0.5728, 0.6779, 0.6637], ["O", 0.1285, 0.638, 0.8759], ["O", 0.4638, 0.4701, 0.4605], ["La", 0.8693, 0.7671, 0.7372], ["La", 0.1423, 0.0893, 0.5425], ["O", 0.6364, 0.2354, 0.6594], ["La", 0.6273, 0.5805, 0.8951], ["O", 0.7483, 0.0238, 0.626], ["La", 0.8809, 0.881, 0.5873], ["La", 0.4891, 0.2525, 0.4823], ["La", 0.2893, 0.7425, 0.9172], ["La", 0.5471, 0.578, 0.7716], ["O", 0.2078, 0.7051, 0.4567], ["O", 0.7648, 0.9038, 0.7819], ["O", 0.4279, 0.7695, 0.775], ["La", 0.7705, 0.1904, 0.581], ["O", 0.1612, 0.4452, 0.6753], ["O", 0.6485, 0.1056, 0.7837], ["O", 0.3804, 0.7461, 0.5421], ["O", 0.1188, 0.1335, 0.4335], ["O", 0.7676, 0.4707, 0.9521], ["O", 0.9095, 0.5518, 0.7122], ["Ta", 0.4194, 0.2442, 0.5787], ["La", 0.5399, 0.9347, 0.7502], ["La", 0.3566, 0.3827, 0.9114], ["O", 0.7932, 0.7861, 0.46], ["O", 0.8099, 0.4035, 0.5509], ["La", 0.7677, 0.9819, 0.8504], ["O", 0.1522, 0.1106, 0.6775], ["O", 0.9536, 0.9838, 0.7373], ["La", 0.0122, 0.4794, 0.9279], ["O", 0.8985, 0.2777, 0.6366], ["O", 0.2962, 0.9049, 0.7217], ["O", 0.0508, 0.7474, 0.9546], ["O", 0.4908, 0.0831, 0.6081], ["O", 0.5776, 0.4862, 0.7008], ["La", 0.7481, 0.2502, 0.9225], ["O", 0.6521, 0.7294, 0.725], ["La", 0.9439, 0.0662, 0.669], ["O", 0.4239, 0.9009, 0.8774], ["O", 0.3705, 0.681, 0.6868], ["O", 0.4164, 0.583, 0.8995], ["La", 0.5387, 0.2344, 0.8242]]}, "structure_after_r2scan": {"lattice_angstrom": [[10.88, 0.0, 0.0], [0.0, 10.88, 0.0], [0.0, 0.0, 32.586]], "sites_fractional": [["Si", 0.0325, 0.0183, 0.418], ["Si", 0.2237, 0.2385, 0.4184], ["Si", 0.9794, 0.4782, 0.4123], ["Si", 0.2711, 0.7691, 0.4172], ["Si", 0.4788, 0.9726, 0.4207], ["Si", 0.7641, 0.2707, 0.4127], ["Si", 0.5261, 0.523, 0.4174], ["Si", 0.7317, 0.7294, 0.4167], ["Si", 0.1243, 0.3728, 0.3732], ["Si", 0.3745, 0.1253, 0.3801], ["Si", 0.1338, 0.8793, 0.375], ["Si", 0.3784, 0.626, 0.3767], ["Si", 0.6233, 0.3797, 0.3736], ["Si", 0.8778, 0.1202, 0.3768], ["Si", 0.6223, 0.8738, 0.3767], ["Si", 0.875, 0.6284, 0.3746], ["Si", 0.998, 0.2469, 0.333], ["Si", 0.2553, 0.0042, 0.3336], ["Si", 0.0033, 0.7538, 0.3343], ["Si", 0.2524, 0.5016, 0.3342], ["Si", 0.4975, 0.2483, 0.335], ["Si", 0.7493, 0.9986, 0.3348], ["Si", 0.4998, 0.7497, 0.3335], ["Si", 0.7515, 0.5018, 0.3326], ["Si", 0.125, 0.125, 0.2921], ["Si", 0.375, 0.375, 0.2921], ["Si", 0.125, 0.625, 0.2921], ["Si", 0.375, 0.875, 0.2921], ["Si", 0.625, 0.125, 0.2921], ["Si", 0.875, 0.375, 0.2921], ["Si", 0.625, 0.625, 0.2921], ["Si", 0.875, 0.875, 0.2921], ["Si", 0.0, 0.0, 0.2504], ["Si", 0.25, 0.25, 0.2504], ["Si", 0.0, 0.5, 0.2504], ["Si", 0.25, 0.75, 0.2504], ["Si", 0.5, 0.0, 0.2504], ["Si", 0.75, 0.25, 0.2504], ["Si", 0.5, 0.5, 0.2504], ["Si", 0.75, 0.75, 0.2504], ["Si", 0.125, 0.375, 0.2087], ["Si", 0.375, 0.125, 0.2087], ["Si", 0.125, 0.875, 0.2087], ["Si", 0.375, 0.625, 0.2087], ["Si", 0.625, 0.375, 0.2087], ["Si", 0.875, 0.125, 0.2087], ["Si", 0.625, 0.875, 0.2087], ["Si", 0.875, 0.625, 0.2087], ["Si", 0.0, 0.25, 0.1669], ["Si", 0.25, 0.0, 0.1669], ["Si", 0.0, 0.75, 0.1669], ["Si", 0.25, 0.5, 0.1669], ["Si", 0.5, 0.25, 0.1669], ["Si", 0.75, 0.0, 0.1669], ["Si", 0.5, 0.75, 0.1669], ["Si", 0.75, 0.5, 0.1669], ["Si", 0.125, 0.125, 0.1252], ["Si", 0.375, 0.375, 0.1252], ["Si", 0.125, 0.625, 0.1252], ["Si", 0.375, 0.875, 0.1252], ["Si", 0.625, 0.125, 0.1252], ["Si", 0.875, 0.375, 0.1252], ["Si", 0.625, 0.625, 0.1252], ["Si", 0.875, 0.875, 0.1252], ["Si", 0.998, 0.0009, 0.0849], ["Si", 0.2494, 0.2499, 0.0845], ["Si", 0.9977, 0.5011, 0.0822], ["Si", 0.2495, 0.7513, 0.0831], ["Si", 0.5004, 0.9988, 0.0827], ["Si", 0.7482, 0.2514, 0.0829], ["Si", 0.4987, 0.5018, 0.0835], ["Si", 0.7529, 0.7467, 0.0834], ["Si", 0.1226, 0.3715, 0.0427], ["Si", 0.3717, 0.1247, 0.0418], ["Si", 0.1212, 0.8773, 0.043], ["Si", 0.3756, 0.629, 0.041], ["Si", 0.6234, 0.3775, 0.041], ["Si", 0.8715, 0.1219, 0.0429], ["Si", 0.6276, 0.8705, 0.0424], ["Si", 0.8735, 0.6236, 0.0379], ["Si", 0.0129, 0.228, 0.0022], ["Si", 0.224, 0.0208, 0.0012], ["Si", 0.9824, 0.7746, 0.9991], ["Si", 0.263, 0.4841, 0.0032], ["Si", 0.4742, 0.2728, 0.002], ["Si", 0.7659, 0.9791, 0.0008], ["Si", 0.522, 0.7333, 0.9993], ["Si", 0.7235, 0.5189, 0.9969], ["O", 0.9126, 0.814, 0.6563], ["O", 0.8791, 0.8841, 0.9854], ["O", 0.9835, 0.5057, 0.6066], ["O", 0.375, 0.3593, 0.5385], ["Ta", 0.9777, 0.7001, 0.8556], ["O", 0.1481, 0.3496, 0.8946], ["La", 0.4281, 0.3206, 0.6924], ["La", 0.9992, 0.7242, 0.4851], ["O", 0.8581, 0.6703, 0.5472], ["O", 0.6302, 0.3778, 0.7879], ["O", 0.172, 0.896, 0.8764], ["O", 0.5391, 0.0173, 0.4641], ["O", 0.8479, 0.2183, 0.7239], ["O", 0.1252, 0.6821, 0.7301], ["La", 0.7779, 0.3852, 0.6833], ["O", 0.9126, 0.8467, 0.8765], ["La", 0.8185, 0.4525, 0.8145], ["La", 0.962, 0.3259, 0.4983], ["O", 0.271, 0.3092, 0.4587], ["O", 0.9471, 0.2862, 0.9627], ["O", 0.9903, 0.9459, 0.4589], ["O", 0.7078, 0.2227, 0.4558], ["O", 0.3669, 0.1135, 0.5251], ["La", 0.4879, 0.014, 0.9305], ["Ta", 0.2976, 0.7161, 0.732], ["O", 0.3264, 0.5477, 0.756], ["O", 0.9007, 0.0942, 0.8947], ["La", 0.1389, 0.4451, 0.7485], ["La", 0.1104, 0.3038, 0.6223], ["Ta", 0.2972, 0.0021, 0.848], ["O", 0.0281, 0.5146, 0.4582], ["O", 0.7047, 0.9524, 0.5393], ["O", 0.2507, 0.1531, 0.5957], ["La", 0.3012, 0.9733, 0.6446], ["O", 0.3855, 0.3327, 0.6234], ["O", 0.5661, 0.3688, 0.8821], ["La", 0.4807, 0.9412, 0.5392], ["O", 0.2114, 0.5284, 0.9591], ["O", 0.8738, 0.3721, 0.4245], ["La", 0.2889, 0.5168, 0.4992], ["Ta", 0.212, 0.756, 0.5625], ["O", 0.2686, 0.9642, 0.9577], ["O", 0.7219, 0.5518, 0.6192], ["O", 0.8642, 0.1293, 0.8088], ["O", 0.4746, 0.7975, 0.9576], ["O", 0.5726, 0.2206, 0.5501], ["O", 0.9436, 0.6662, 0.801], ["O", 0.0681, 0.8471, 0.5397], ["La", 0.0316, 0.2253, 0.8486], ["O", 0.1349, 0.6146, 0.5355], ["O", 0.6202, 0.6253, 0.984], ["O", 0.0902, 0.2886, 0.5472], ["O", 0.3732, 0.8712, 0.4338], ["Ta", 0.5963, 0.0567, 0.657], ["O", 0.3883, 0.0267, 0.7988], ["La", 0.0302, 0.9641, 0.9248], ["O", 0.0097, 0.3702, 0.7983], ["Ta", 0.8042, 0.0819, 0.757], ["Ta", 0.8391, 0.5296, 0.5788], ["O", 0.1551, 0.0675, 0.8181], ["O", 0.6306, 0.625, 0.4298], ["O", 0.703, 0.0196, 0.7044], ["La", 0.7728, 0.0073, 0.4766], ["O", 0.6197, 0.1048, 0.8778], ["O", 0.2801, 0.2744, 0.7454], ["O", 0.3685, 0.3786, 0.9896], ["La", 0.0516, 0.6316, 0.6626], ["O", 0.6587, 0.6088, 0.8293], ["O", 0.8955, 0.1353, 0.5154], ["O", 0.3436, 0.1404, 0.8784], ["O", 0.2819, 0.9207, 0.5702], ["O", 0.447, 0.0957, 0.6934], ["O", 0.8709, 0.5935, 0.8802], ["O", 0.5225, 0.8866, 0.6587], ["O", 0.1921, 0.7398, 0.6185], ["O", 0.511, 0.2257, 0.9565], ["O", 0.8651, 0.35, 0.8754], ["O", 0.9855, 0.0386, 0.5941], ["O", 0.7003, 0.0339, 0.9604], ["La", 0.204, 0.0793, 0.7462], ["O", 0.1133, 0.1202, 0.9862], ["La", 0.5776, 0.6724, 0.6636], ["O", 0.12, 0.6311, 0.8768], ["O", 0.4752, 0.4667, 0.4599], ["La", 0.863, 0.767, 0.7368], ["La", 0.1311, 0.0704, 0.5405], ["O", 0.6251, 0.2307, 0.6555], ["La", 0.6204, 0.5696, 0.8949], ["O", 0.7388, 0.0165, 0.6231], ["La", 0.8695, 0.8665, 0.5868], ["La", 0.488, 0.2502, 0.4835], ["La", 0.2823, 0.7343, 0.9169], ["La", 0.5436, 0.5745, 0.7703], ["O", 0.2069, 0.7062, 0.4564], ["O", 0.7563, 0.9068, 0.7808], ["O", 0.4179, 0.7623, 0.7725], ["La", 0.7737, 0.1814, 0.5768], ["O", 0.1417, 0.4364, 0.677], ["O", 0.6341, 0.105, 0.7793], ["O", 0.3655, 0.7109, 0.5391], ["O", 0.1189, 0.1359, 0.4345], ["O", 0.7629, 0.4657, 0.9524], ["O", 0.8876, 0.5563, 0.7087], ["Ta", 0.4059, 0.2292, 0.5777], ["La", 0.5314, 0.9291, 0.747], ["La", 0.35, 0.3731, 0.9112], ["O", 0.7942, 0.785, 0.4575], ["O", 0.8116, 0.3931, 0.5456], ["La", 0.7644, 0.9782, 0.8485], ["O", 0.1433, 0.1026, 0.6751], ["O", 0.9464, 0.9866, 0.737], ["La", 0.0068, 0.4731, 0.9256], ["O", 0.8935, 0.2624, 0.6339], ["O", 0.2863, 0.8931, 0.7179], ["O", 0.0477, 0.7448, 0.9556], ["O", 0.4811, 0.0704, 0.6058], ["O", 0.5766, 0.4783, 0.6996], ["La", 0.743, 0.2433, 0.9217], ["O", 0.6475, 0.7288, 0.7262], ["La", 0.9321, 0.0572, 0.6674], ["O", 0.4112, 0.8923, 0.8772], ["O", 0.3716, 0.6713, 0.6837], ["O", 0.4089, 0.573, 0.9004], ["La", 0.5283, 0.2267, 0.8229]]}, "definitions": "The barrier for holes is the channel's valence edge less the insulator's, and that for electrons is the insulator's conduction edge less the channel's. By our own rule, the glass's valence edge passes over one filled level for every 20 anions, which in oxides usually puts it 0.2 to 0.7 eV under the highest, and with nitrogen can put it further. Its conduction edge passes over up to as many empty levels that are spread over fewer than ten atoms.", "run_times": ["r²SCAN and HSE06 on the channel's crystal in our DFT code (8 atoms): 26 s on 16 vCPUs (Intel Xeon).", "melt, quench and vibrations of the glass with PET-MAD, 6 runs (92 atoms): 777 to 932 s each on 4 vCPUs (Intel Xeon).", "r²SCAN relaxation of the glass in our DFT code, 6 runs (92 atoms): 192 to 1,017 s each on 16 vCPUs (AMD EPYC, Intel Xeon).", "levels of the glass in our DFT code, once with HSE06 and twice with dielectric-dependent PBE0, 6 runs (92 atoms): 218 to 322 s each on 16 vCPUs (AMD EPYC).", "melt and quench of the insulator on the channel with PET-MAD, 10 runs (212 atoms): 1,022 to 1,381 s each on 16 vCPUs (AMD EPYC).", "r²SCAN relaxation of the stack in our DFT code, 10 runs (212 atoms): 130 to 277 s each on 16 vCPUs (AMD EPYC, Intel Xeon)."]}